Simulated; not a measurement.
{"formula": "PbMgMn2F8", "space_group": "Cmmm", "property": "Bader charges", "method": {"name": "r²SCAN+U (U = 1.7 eV on Mn), with Bader's analysis of the density", "program": "our DFT code", "known_error": "In our tests on over 100 crystals, our DFT code's and VASP's mean charges of an element differed by 0.01 e in the median, and by about 0.3 e at most, in perchlorates, where our DFT code's match a calculation with all the electrons."}, "notes": ["A Bader charge is not an oxidation state: in a salt it's usually smaller, and in an alloy it also counts how the atoms share the space.", "Our own script averages the atoms' charges, and gives any maximum of the density on a bond between two like atoms of a non-metal or metalloid to those atoms.", "The values leave out spin–orbit coupling.", "The remaining notes are on the crystal's structure and ground state.", "In our tests on five chlorides and bromides, the gap in r²SCAN with a U was up to 1.5 eV too narrow. We have tested no fluoride, whose gap may be several eV too narrow.", "With spin–orbit coupling a gap in r²SCAN+U is usually too narrow, so it needn't be nearer the real one than the gap without.", "r²SCAN+U can choose the wrong magnetic order, or give one to a crystal that really has none."], "values": {"mean_charges_e": {"Pb": 1.62, "Mg": 1.8, "Mn": 1.66, "F": -0.84}, "mean_basin_volumes_Å3": {"Pb": 21.1, "Mg": 4.6, "Mn": 10.6, "F": 15.3}}, "structure": {"cell": {"a": 6.919, "b": 7.141, "c": 6.847}, "sites": [["Pb", "2a", 0, 0, 0], ["Mg", "2d", 0, 0, 0.5], ["Mn", "4l", 0, 0.5, 0.2678], ["F", "4i", 0, 0.3311, 0], ["F", "4j", 0, 0.2919, 0.5], ["F", "8o", 0.2, 0, 0.2925]], "relaxed_in": "r²SCAN+U (U = 1.7 eV on Mn)", "starting_structure": "a calculated one from the Alexandria database"}, "ground_state": {"method": "r²SCAN+U", "program": "our DFT code", "energy_above_hull_meV_per_atom": 60, "magnetic_order": "antiferromagnetic"}, "run_times": {"this_property": ["Our DFT code, r²SCAN+U single point with Bader charges (12 atoms, 216 k-points, spin-polarised): 98 s on 4 vCPUs (Intel Xeon)."]}}